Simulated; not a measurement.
{"formula": "Rh5IrZn6", "space_group": "Cmmm", "property": "relaxed structure and formation energy", "method": {"name": "r²SCAN", "program": "dft", "known_error": "On alloys and other crystals with few anions or none in our tests, it missed measured formation enthalpies by 0.05 eV per atom and volumes by 1.5% on average. Its competing phases and elements may have used any of our builds. Put on one zero, their energies agreed within 0.13 meV per atom in nine of ten, but about one magnetic run in fifty ended in another state."}, "notes": ["A learned potential took the relaxation's first steps, and DFT finished it. No distortion of lower symmetry was looked for, except any that an order of spins or orbitals brings, so the crystal may be unstable against one.", "The values with spin–orbit coupling rest on a further run, with no atom moved. All the others leave it out.", "The hull is built from a list of measured and predicted phases of these elements, in the same method. Most of those were relaxed by a learned potential and then loosely by DFT, which in a few left the potential's cell as it was.", "In our tests the cohesive energies of 22 transition metals missed by 0.4 eV per atom on average, and a compound carries its elements' errors in proportion.", "The states at the Fermi level are averaged over about 0.1 eV.", "A label such as Rh1 counts that element's sites, in the structure's order.", "The formation energy is relative to fcc Rh, fcc Ir and hcp Zn.", "Our list of phases has no other structure of this formula, so none was compared."], "structure": {"cell": {"a": 4.226, "b": 12.678, "c": 5.976}, "sites": [["Rh", "2a", 0, 0, 0], ["Rh", "4i", 0, 0.3326, 0], ["Rh", "4j", 0, 0.334, 0.5], ["Ir", "2d", 0, 0, 0.5], ["Zn", "4l", 0, 0.5, 0.2478], ["Zn", "8n", 0, 0.1671, 0.2501]], "relaxed_in": "r²SCAN", "before_relaxation": {"source": "a calculated one from the Alexandria database", "space_group": "Cmmm", "cell": {"a": 4.276, "b": 12.829, "c": 6.053}, "sites": [["Rh", "2a", 0, 0, 0], ["Rh", "4i", 0, 0.3324, 0], ["Rh", "4j", 0, 0.3343, 0.5], ["Ir", "2d", 0, 0, 0.5], ["Zn", "4l", 0, 0.5, 0.2479], ["Zn", "8n", 0, 0.167, 0.2504]]}}, "values": {"formation_energy_eV_per_atom": -0.393, "energy_above_hull_meV_per_atom": 15, "cohesive_energy_eV_per_atom": 3.99, "band_gap_eV": 0.0, "states_at_fermi_level_per_eV_per_atom": 0.53, "unenhanced_sommerfeld_coefficient_mJ_per_K2_per_mol_of_atoms": 1.24, "density_g_per_cm3": 11.4, "volume_Å3_per_atom": 13.34, "magnetic_order": "none", "formation_energy_with_spin_orbit_eV_per_atom": -0.39, "band_gap_with_spin_orbit_eV": 0.0, "states_at_fermi_level_with_spin_orbit_per_eV_per_atom": 0.57, "dimensions_of_bonding": 3, "is_polar": false, "nearest_neighbours_Å": {"Rh–Zn": 2.58, "Ir–Zn": 2.59}, "neighbours": {"Rh1": "8 Zn (4 at 2.58 and 4 at 2.59 Å), 2 Ir at 2.99 Å and 4 Rh at 3.00 Å", "Rh2": "8 Zn (2 at 2.58 and 6 at 2.59 Å) and 6 Rh (2 at 2.97, 2 at 2.99 and 2 at 3.00 Å)", "Rh3": "8 Zn at 2.59 Å, 2 Ir at 2.98 Å and 4 Rh (2 at 2.99 and 2 at 3.00 Å)", "Ir": "8 Zn (4 at 2.59 and 4 at 2.60 Å) and 6 Rh (4 at 2.98 and 2 at 2.99 Å)", "Zn1": "6 Rh (2 at 2.58 and 4 at 2.59 Å), 2 Ir at 2.60 Å and 6 Zn (1 at 2.96, 4 at 2.99 and 1 at 3.01 Å)", "Zn2": "7 Rh (1 at 2.58 and 6 at 2.59 Å), 1 Ir at 2.59 Å and 6 Zn (2 at 2.98 and 4 at 2.99 Å)"}, "lowest_mixture_of_other_formulas": [{"formula": "Rh3Zn4", "space_group": "R-3", "share_of_atoms": 0.583, "formation_energy_eV_per_atom": -0.451, "structure_is_from": "Alexandria"}, {"formula": "RhZn", "space_group": "Pm-3m", "share_of_atoms": 0.333, "formation_energy_eV_per_atom": -0.436, "structure_is_from": "the Materials Project"}, {"formula": "Ir", "share_of_atoms": 0.083}], "energy_above_that_mixture_meV_per_atom": 15}, "notes_on_the_results": {"notes": ["No lower state came from starting with parallel or opposed spins."]}, "run_times": {"relaxation_and_ground_state": ["The learned potential PET-MAD, first guess at the structure, which DFT may not use (12 atoms): 12 s on 4 vCPUs (AMD EPYC).", "r²SCAN single point, 11 runs (12 atoms): from 13 s (192 k-points, light settings) to 41 s (192 k-points, spin-polarised, light settings) on 4 vCPUs (AMD EPYC), summing to 4.9 min.", "r²SCAN relaxation, 2 runs (12 atoms, 4 steps): 7 s (270 k-points) and 13 s (540 k-points) on 16 vCPUs (AMD EPYC).", "r²SCAN single point with band energies (12 atoms, 270 k-points, bands at 244 k-points): 17 s on 16 vCPUs (AMD EPYC).", "r²SCAN single point with density of states (12 atoms, 144 k-points, 1,152-point k-mesh for the density of states): 14 s on 16 vCPUs (AMD EPYC).", "r²SCAN+SOC single point with density of states (12 atoms, 144 k-points, 1,152-point k-mesh for the density of states): 41 s on 16 vCPUs (AMD EPYC).", "Together these used 45 vCPU-minutes."]}}